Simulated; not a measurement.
{"material": "amorphous SiO₂/largely crystalline HfO₂ with an oxide layer of Mo, at 3.6×10¹⁴ cations/cm²", "family": "thinner and thicker dipole layers between amorphous silica and largely crystalline hafnia", "design": {"dopant": "Mo", "codopant": null, "share": 50, "cations": 4}, "added_cations_1e14_per_cm2": {"Mo": 3.63}, "method": "Learned potentials made this structure. NEP89 quenched the two films, and PET-MAD relaxed them, and then, with every mass set to 25 u, melted the middle of the stack at 5000 K, held it at 3200 K for 4.5 ps, cooled it to 1400 K in 9 ps and then to 100 K, and relaxed it. r²SCAN at 500 eV (PAW, Γ point, dipole correction) then relaxed it for up to 12 steps, towards 0.12 eV/Å. Atoms tagged 0 stayed where the potentials put them, and those tagged 2 moved as one body. The undoped stacks' and crystalline oxides' values were calculated beforehand in the DFT code, with the same PAW files. A threshold shift is the vacuum step of a blank, which is the same stack with a layer of HfO₂, less this stack's. The blank's layer has as many cations as this one. What HSE06 adds to the blank is taken from a blank with eight. No cell was tested for whether bonds still join the silica to the hafnia.", "check_against_measurements": "At this dose the method failed its check. With La, Al and Y, mean shifts from the blank were 0.165 V off, where predicting no shift gives 0.166, though the three came out in the measured order. From the stack with no layer, which wasn't the check's zero, they were 0.05 V off. The measured values were interpolated or scaled from other doses, and the other elements and quantities are unchecked at this one. No measured shift was compared for Mo.", "limits": "There is no silicon channel, gate metal or fixed charge, and the layer was put at the interface by hand. The potentials have no explicit long-range electrostatics. PET-MAD's energies favour large dipoles more than r²SCAN's do, so it probably exaggerates differences between layers. The slab's free faces can set its gap. The melt's height is fixed by an assumed volume for each oxide, which the added thickness mostly repeats.", "note": "This is one small glass. Its step scatters from glass to glass by 0.6 to 1.2 V, depending on the layer, so only the mean of many is a prediction. A state's shares are as the DFT code divides it among the atoms, and another division would give other shares.", "zero_of_the_shifts": "The blank only adds HfO₂ to HfO₂, which should shift nothing, yet its vacuum step lies 0.21 ± 0.05 V from that of the stack with no layer, for an unknown cause. So the zero of these shifts is unsure by about that much, and those from the blank were mostly more negative than the measured ones. This layer's mean shift is negative from the blank and positive from the stack with no layer, so the calculation doesn't show which way it moves a threshold.", "r2SCAN": {"vacuum_step_hafnia_less_silica_eV": -1.077, "slab_gap_eV": 1.891, "highest_filled_state_shares": {"O": 0.95, "Si": 0.0, "Hf": 0.05, "Mo": 0.0}, "lowest_empty_state_shares": {"O": 0.39, "Si": 0.0, "Hf": 0.02, "Mo": 0.59}, "threshold_shift_V": -0.278, "largest_force_left_eV_per_angstrom": 0.101, "dopants": {"Mo": {"effective_coordination_number": 4.06, "oxygen_bond_angstrom": 1.809, "share_of_its_oxygens_on_Si": 0.12, "share_of_its_oxygens_on_Hf": 0.69}}, "Si_O_Si_bridges": 44, "oxygens_on_one_Si": 8, "O_O_bonds": 0}, "structure_from_the_learned_potentials": {"cell_angstrom": [10.5, 10.5, 29.0], "elements": "O O O O O O Si Si O Si Si O Si Si O O O Si O O O O O Si O Si O O O O O O Si O O Si Si Si O Si O O O O Si O O O Si O O Si Si Si O Si O O O Si O Si O O O Si O O O Si O O O Hf O Hf O O Hf O O O O O Hf Hf O O O O O O Hf O Hf O O O O Hf O O O O O O Hf Hf Hf Hf O O Hf O O O Hf Hf O O O Hf O O O Hf Hf Hf O Hf O O O Hf Hf O O Hf O O O O O Hf Mo O O O O Mo O Mo O O O O Mo O O O", "tags": "0100101101011100000011111000011001011101100101010000111000100011111111112112211222121222121121121111222111121211222221222121222221211211121121111111111111111111", "positions_angstrom": [[6.141, 8.973, 7.543], [10.276, 3.662, 12.38], [9.391, 1.949, 9.302], [10.166, 5.298, 6.496], [0.923, 7.72, 10.083], [6.963, 2.756, 8.655], [8.342, 3.193, 9.405], [10.352, 10.294, 12.442], [1.742, 6.793, 5.724], [4.429, 8.794, 10.733], [8.683, 5.002, 7.103], [9.157, 0.312, 11.411], [8.643, 3.582, 12.447], [2.697, 1.374, 15.1], [5.403, 3.307, 6.697], [3.148, 7.397, 7.901], [1.824, 9.548, 8.226], [3.17, 6.574, 6.497], [3.683, 3.306, 8.675], [4.172, 9.455, 9.292], [5.9, 9.131, 11.333], [8.134, 2.37, 13.372], [9.101, 6.816, 11.115], [3.385, 3.317, 10.326], [4.351, 7.148, 10.559], [0.199, 6.823, 6.247], [8.494, 9.266, 6.819], [4.538, 7.1, 5.768], [6.724, 8.22, 5.247], [3.423, 1.817, 11.02], [2.071, 4.334, 13.526], [7.877, 6.436, 6.881], [0.592, 8.653, 8.813], [1.937, 3.924, 10.834], [10.077, 9.801, 9.296], [9.055, 0.414, 9.794], [0.108, 7.342, 11.429], [6.524, 8.964, 12.809], [7.638, 0.006, 9.057], [7.777, 6.337, 11.927], [3.468, 0.365, 16.17], [3.407, 5.007, 6.748], [8.854, 4.558, 8.676], [0.898, 6.083, 12.074], [5.357, 8.448, 6.186], [8.105, 5.059, 12.882], [4.016, 9.436, 6.528], [2.971, 0.93, 13.566], [8.147, 7.855, 6.037], [7.968, 3.675, 6.417], [6.979, 1.038, 6.71], [7.304, 10.127, 7.53], [2.773, 0.619, 11.986], [5.179, 5.757, 10.193], [7.432, 10.199, 13.24], [4.506, 4.257, 7.664], [0.11, 7.644, 7.649], [5.345, 5.358, 8.577], [7.318, 7.558, 12.889], [3.329, 9.028, 7.976], [9.567, 7.525, 5.269], [6.842, 2.643, 7.045], [8.043, 3.393, 10.959], [10.12, 0.13, 13.991], [3.397, 9.628, 11.688], [7.433, 1.087, 14.109], [4.462, 4.442, 10.865], [9.287, 7.712, 17.99], [6.647, 5.973, 10.827], [1.15, 4.488, 12.132], [0.028, 8.658, 12.358], [1.172, 0.507, 11.772], [10.376, 3.635, 23.751], [5.243, 1.909, 16.173], [10.149, 8.09, 20.143], [10.374, 10.325, 22.225], [5.125, 9.207, 21.938], [9.44, 2.16, 17.633], [5.121, 1.537, 19.648], [5.124, 6.485, 21.739], [5.125, 3.956, 21.929], [6.873, 3.636, 23.748], [5.378, 0.408, 17.85], [8.624, 9.21, 21.933], [3.417, 4.263, 18.535], [6.875, 5.074, 22.219], [10.377, 6.441, 23.691], [10.372, 1.192, 23.702], [6.871, 5.352, 20.077], [1.624, 9.206, 21.934], [8.486, 5.05, 18.03], [4.843, 2.918, 18.083], [1.624, 7.733, 23.322], [8.128, 0.83, 15.548], [3.272, 9.725, 17.903], [8.626, 3.96, 21.936], [8.736, 10.179, 18.232], [6.645, 3.284, 16.331], [2.922, 5.028, 16.567], [6.762, 9.371, 18.4], [5.132, 1.234, 21.741], [8.625, 6.488, 21.736], [3.372, 8.881, 23.753], [6.807, 0.125, 20.056], [1.665, 3.289, 18.275], [3.42, 0.188, 19.799], [5.232, 6.72, 19.67], [1.625, 2.486, 23.327], [8.685, 6.439, 19.628], [5.124, 7.734, 23.325], [10.305, 2.597, 19.924], [7.04, 2.572, 19.363], [10.377, 5.072, 22.219], [3.375, 6.439, 23.694], [1.629, 6.483, 21.736], [10.373, 8.883, 23.75], [3.375, 10.32, 22.224], [1.637, 1.663, 19.663], [6.874, 6.442, 23.694], [6.875, 8.884, 23.751], [8.626, 1.24, 21.742], [10.256, 3.951, 18.283], [1.627, 3.953, 21.932], [4.739, 8.487, 18.788], [3.376, 3.633, 23.75], [3.376, 5.071, 22.22], [8.624, 7.738, 23.321], [5.126, 2.488, 23.324], [3.377, 1.191, 23.694], [8.718, 1.369, 19.484], [1.621, 1.233, 21.744], [3.398, 2.718, 20.015], [1.699, 8.388, 18.52], [6.875, 10.326, 22.226], [10.029, 0.591, 16.008], [5.876, 1.338, 14.419], [7.07, 7.817, 19.574], [8.625, 2.487, 23.328], [1.383, 0.302, 18.102], [0.087, 9.095, 16.476], [6.879, 1.193, 23.702], [1.169, 1.551, 15.51], [10.202, 5.174, 19.996], [6.707, 4.133, 18.061], [1.734, 4.886, 15.273], [3.563, 2.727, 15.424], [5.282, 8.804, 13.903], [0.438, 5.909, 17.399], [3.535, 5.524, 20.04], [10.266, 7.202, 16.345], [1.151, 6.591, 15.027], [5.165, 7.896, 15.504], [0.382, 4.0, 15.832], [8.915, 6.745, 15.477], [10.433, 0.066, 20.085], [6.526, 8.458, 16.544], [0.07, 9.098, 18.783], [3.64, 8.218, 16.348], [5.292, 6.256, 15.172], [5.188, 5.503, 18.06]]}, "structure_after_r2SCAN": {"cell_angstrom": [10.5, 10.5, 29.0], "elements": "O O O O O O Si Si O Si Si O Si Si O O O Si O O O O O Si O Si O O O O O O Si O O Si Si Si O Si O O O O Si O O O Si O O Si Si Si O Si O O O Si O Si O O O Si O O O Si O O O Hf O Hf O O Hf O O O O O Hf Hf O O O O O O Hf O Hf O O O O Hf O O O O O O Hf Hf Hf Hf O O Hf O O O Hf Hf O O O Hf O O O Hf Hf Hf O Hf O O O Hf Hf O O Hf O O O O O Hf Mo O O O O Mo O Mo O O O O Mo O O O", "tags": "0100101101011100000011111000011001011101100101010000111000100011111111112112211222121222121121121111222111121211222221222121222221211211121121111111111111111111", "positions_angstrom": [[6.141, 8.973, 7.543], [10.34, 3.693, 12.318], [9.391, 1.949, 9.302], [10.166, 5.298, 6.496], [0.956, 7.744, 10.083], [6.963, 2.756, 8.655], [8.344, 3.194, 9.4], [10.357, 10.311, 12.4], [1.742, 6.793, 5.724], [4.448, 8.799, 10.721], [8.683, 5.002, 7.103], [9.159, 0.32, 11.384], [8.713, 3.646, 12.408], [2.742, 1.562, 14.961], [5.403, 3.307, 6.697], [3.148, 7.397, 7.901], [1.824, 9.548, 8.226], [3.17, 6.574, 6.497], [3.683, 3.306, 8.675], [4.172, 9.455, 9.292], [5.945, 9.169, 11.232], [8.272, 2.43, 13.353], [9.101, 6.872, 11.038], [3.371, 3.342, 10.293], [4.361, 7.156, 10.571], [0.199, 6.823, 6.247], [8.494, 9.266, 6.819], [4.538, 7.1, 5.768], [6.724, 8.22, 5.247], [3.399, 1.842, 10.966], [2.274, 4.346, 13.259], [7.877, 6.436, 6.881], [0.592, 8.653, 8.813], [1.903, 3.975, 10.673], [10.077, 9.801, 9.296], [9.057, 0.417, 9.776], [0.104, 7.371, 11.404], [6.574, 9.041, 12.705], [7.638, 0.006, 9.057], [7.798, 6.384, 11.879], [3.643, 0.687, 16.03], [3.407, 5.007, 6.748], [8.854, 4.558, 8.676], [0.882, 6.109, 12.039], [5.357, 8.448, 6.186], [8.174, 5.124, 12.838], [4.016, 9.436, 6.528], [3.025, 1.021, 13.473], [8.147, 7.855, 6.037], [7.968, 3.675, 6.417], [6.979, 1.038, 6.71], [7.304, 10.127, 7.53], [2.786, 0.637, 11.924], [5.177, 5.761, 10.193], [7.449, 10.287, 13.154], [4.506, 4.257, 7.664], [0.11, 7.644, 7.649], [5.345, 5.358, 8.577], [7.351, 7.63, 12.824], [3.329, 9.028, 7.976], [9.567, 7.525, 5.269], [6.842, 2.643, 7.045], [8.055, 3.42, 10.95], [10.093, 0.207, 13.924], [3.431, 9.648, 11.678], [7.478, 1.171, 14.017], [4.445, 4.457, 10.862], [9.773, 7.995, 17.731], [6.648, 5.98, 10.82], [1.195, 4.528, 12.021], [0.021, 8.672, 12.356], [1.189, 0.49, 11.729], [10.725, 3.998, 23.465], [5.365, 2.235, 15.941], [10.515, 8.389, 19.946], [10.723, 10.688, 21.939], [5.474, 9.57, 21.652], [9.659, 2.463, 17.349], [5.462, 1.862, 19.368], [5.473, 6.848, 21.453], [5.474, 4.319, 21.643], [7.221, 3.999, 23.462], [5.67, 0.741, 17.545], [8.973, 9.574, 21.646], [3.731, 4.59, 18.346], [7.223, 5.437, 21.933], [10.726, 6.804, 23.404], [10.721, 1.555, 23.416], [7.234, 5.701, 19.796], [1.972, 9.569, 21.648], [8.818, 5.342, 17.727], [5.134, 3.245, 17.826], [1.972, 8.096, 23.036], [8.079, 0.875, 15.497], [3.563, 9.982, 17.72], [8.974, 4.324, 21.65], [9.118, 10.464, 17.859], [6.836, 3.552, 16.006], [3.333, 5.222, 16.389], [7.074, 9.696, 18.026], [5.481, 1.598, 21.455], [8.973, 6.851, 21.45], [3.72, 9.244, 23.467], [7.168, 0.431, 19.723], [1.996, 3.58, 18.064], [3.769, 0.513, 19.56], [5.625, 7.047, 19.392], [1.973, 2.85, 23.041], [9.053, 6.766, 19.329], [5.473, 8.098, 23.039], [10.607, 2.894, 19.624], [7.35, 2.894, 19.069], [10.725, 5.435, 21.933], [3.724, 6.802, 23.408], [1.978, 6.846, 21.45], [10.722, 9.246, 23.463], [3.723, 10.683, 21.938], [1.963, 1.98, 19.414], [7.222, 6.805, 23.407], [7.224, 9.247, 23.465], [8.974, 1.603, 21.455], [10.576, 4.244, 18.009], [1.975, 4.316, 21.646], [5.114, 8.839, 18.551], [3.724, 3.996, 23.464], [3.724, 5.434, 21.934], [8.972, 8.101, 23.035], [5.475, 2.851, 23.037], [3.726, 1.554, 23.408], [9.034, 1.654, 19.2], [1.969, 1.596, 21.458], [3.741, 3.038, 19.788], [2.088, 8.617, 18.353], [7.224, 10.689, 21.94], [10.052, 0.747, 15.902], [5.923, 1.55, 14.212], [7.457, 8.15, 19.176], [8.974, 2.85, 23.042], [1.691, 0.522, 17.955], [0.544, 9.334, 16.239], [7.228, 1.556, 23.416], [1.221, 1.671, 15.379], [10.537, 5.484, 19.706], [7.038, 4.425, 17.723], [2.215, 4.899, 15.054], [3.532, 3.009, 15.186], [5.317, 8.939, 13.779], [0.843, 6.173, 17.212], [3.896, 5.9, 19.783], [10.865, 7.442, 16.055], [1.684, 6.649, 14.789], [5.321, 7.995, 15.349], [0.798, 4.196, 15.691], [9.487, 7.021, 15.214], [10.694, 0.366, 19.813], [6.753, 8.554, 16.29], [0.454, 9.345, 18.556], [3.84, 8.42, 16.223], [5.366, 6.363, 14.931], [5.552, 5.826, 17.796]]}, "run_times": ["melt and quench of 2 cells with the learned potential PET-MAD, 64 runs (160 atoms): 2,015 to 5,347 s each on 4 vCPUs (AMD EPYC, Intel Xeon).", "r²SCAN relaxation, 128 runs (160 atoms): 120 to 696 s each on 16 vCPUs (AMD EPYC, Intel Xeon).", "HSE06 single point, 4 runs (160 atoms): 704 to 788 s each on 16 vCPUs (AMD EPYC, Intel Xeon)."]}